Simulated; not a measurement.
{"material": "amorphous Ge₁₅Te₈₅", "nominal_atomic_percent": {"Ge": 15.0, "Te": 85.0}, "how_its_cells_were_made": "A learned potential (a NEP) cooled 6 melts of about 100 atoms (starting temperature 1200 K) at 0.7 K/ps, under 0.3 GPa, and another, PET-MAD, annealed them. VASP, in r²SCAN+rVV10 without spin, then relaxed each glass's atoms and volume at 0 K. The melts were cooled under a load, which was chosen to bring six trial glasses near their measured densities. So fast a quench leaves more disorder than a real glass has, and the composition may really crystallise or unmix.", "cell": "Number 1 of 6. One cell's values scatter about the glass's.", "atoms_in_the_cell": {"Ge": 15, "Te": 85}, "structure": {"method": "A learned potential's quench, last relaxed in r²SCAN+rVV10 by our DFT code.", "cubic_cell_side_angstrom": 15.228, "positions_angstrom": {"Ge": [[1.09, 7.73, 4.2], [1.89, 12.4, 11.79], [14.93, 1.81, 8.36], [2.79, 15.2, 5.99], [8.74, 3.69, 11.53], [3.73, 5.2, 13.18], [3.45, 4.66, 4.94], [13.31, 4.66, 6.42], [3.74, 1.28, 2.6], [4.09, 5.94, 9.46], [3.47, 14.78, 14.37], [5.17, 2.57, 7.88], [14.44, 10.45, 6.46], [1.79, 9.46, 2.32], [5.6, 12.32, 12.01]], "Te": [[8.93, 15.11, 12.25], [7.14, 9.87, 9.2], [11.09, 13.22, 2.94], [13.45, 7.73, 11.88], [5.22, 1.89, 10.39], [1.84, 0.37, 8.38], [7.72, 7.92, 1.74], [0.04, 12.21, 4.61], [10.24, 5.44, 12.75], [6.26, 11.94, 5.49], [9.32, 9.34, 4.2], [4.32, 8.1, 7.3], [7.35, 4.0, 7.33], [2.24, 13.34, 0.99], [2.15, 7.69, 10.42], [7.39, 0.49, 3.46], [7.57, 10.62, 11.98], [3.64, 10.91, 12.95], [13.0, 3.96, 14.09], [9.45, 8.34, 9.06], [1.1, 5.72, 12.38], [6.03, 10.06, 1.17], [14.69, 11.63, 8.95], [15.11, 6.66, 1.15], [15.0, 4.43, 8.79], [3.05, 3.57, 11.07], [13.73, 0.48, 10.28], [9.31, 6.81, 5.72], [2.6, 12.57, 5.71], [11.38, 3.72, 3.79], [0.34, 9.15, 13.35], [8.11, 3.35, 0.38], [6.87, 2.76, 13.16], [12.13, 1.35, 14.63], [13.63, 0.78, 1.68], [12.88, 13.84, 8.35], [9.07, 11.76, 14.93], [0.65, 4.08, 1.63], [11.41, 13.3, 14.95], [12.45, 6.59, 2.53], [12.56, 10.81, 3.29], [8.13, 7.24, 12.69], [11.43, 9.58, 12.47], [3.61, 2.02, 0.08], [6.56, 6.31, 14.92], [10.63, 1.88, 11.16], [13.61, 1.82, 6.14], [8.16, 13.58, 9.18], [5.97, 14.07, 13.93], [2.97, 3.85, 7.35], [10.82, 1.25, 7.5], [14.82, 13.79, 0.41], [11.8, 11.24, 6.57], [4.12, 10.49, 3.17], [2.77, 7.74, 0.48], [11.67, 8.44, 15.07], [8.1, 1.1, 8.43], [8.95, 5.04, 3.61], [1.51, 1.21, 4.01], [13.72, 9.99, 0.81], [8.59, 11.97, 2.46], [2.07, 14.97, 12.2], [8.59, 13.0, 6.4], [0.44, 3.25, 14.09], [7.46, 5.31, 9.78], [10.34, 1.22, 4.72], [12.6, 4.52, 10.36], [5.24, 3.19, 3.67], [13.63, 7.96, 4.68], [11.17, 10.5, 9.19], [5.38, 0.38, 6.44], [6.96, 9.26, 5.86], [0.89, 5.05, 4.58], [11.17, 5.28, 8.06], [1.51, 8.71, 6.71], [4.23, 5.69, 1.81], [11.01, 13.29, 12.15], [5.12, 14.31, 2.68], [4.62, 6.94, 4.51], [5.25, 13.19, 9.52], [2.27, 11.85, 9.22], [4.66, 7.37, 11.81], [14.46, 8.06, 9.3], [8.99, 0.85, 1.24], [14.82, 11.73, 12.84]]}}, "density": {"method": "The volume that VASP's r²SCAN+rVV10 gave after the learned potential's quench.", "known_error": "It was about 4% under the measured density in 32 chalcogenide glasses and films.", "g_per_cm3": 5.61}, "thermal_conductivity": {"method": "Calculated by the harmonic theory of Allen and Feldman, in r²SCAN+rVV10 without spin, by our plane-wave PAW DFT code. That relaxed the cell's atoms again at its volume, to 0.003 eV/Å, and found its force constants by perturbation theory, at 300 eV and Γ. They were interpolated to 4×4×4 wavevectors. The long-ranged forces of the Born charges are left out in this cell, where the filled and empty levels at that k-point, which may be a defect's, lie within 0.5 eV, and the levels there are smeared by 0.05 eV. A mode's diffusivity sums its couplings to the others by the heat flux, and we gave that sum's delta function a Gaussian's standard deviation of 0.26 meV, which is four spacings of the lower half of the modes. The modes have Bose–Einstein statistics, and the structure is frozen at every temperature. Anharmonicity, the long free paths of sound waves, any electrons' heat and a film's interfaces are left out.", "known_error": "It usually reads low, and it failed its check on changes. For about 35 chalcogenide glasses and films at room temperature, it gave a median of about 0.75 of the measured value, and 0.6 to 1.15 for eight in ten. Most bulk selenides read about 0.7, as did Ge₂Sb₂Te₅, the best-measured film, while one laboratory's films and two Te-rich glasses mostly read high. It followed the changes among bulk Ge–Ga–Se glasses, but among like tellurides it did worse than assuming none. Other temperatures are unchecked, and many such glasses soften or crystallise below 600 K.", "at_300_k_w_per_m_k": 0.137, "along_x_y_and_z_at_300_k_w_per_m_k": [0.145, 0.125, 0.141], "by_temperature_w_per_m_k": {"100 K": 0.13, "150 K": 0.134, "200 K": 0.136, "250 K": 0.136, "300 K": 0.137, "400 K": 0.137, "500 K": 0.137, "600 K": 0.138}}, "run_times": ["r²SCAN+rVV10 relaxation, perturbation theory and Allen–Feldman sums in our DFT code (100 atoms): 3,306 s on 16 vCPUs (AMD EPYC)."]}